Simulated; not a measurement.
{"formula": "Ba4Re6O19", "space_group": "I23", "property": "optical response and colour of a metal", "method": {"name": "r²SCAN", "program": "dft", "known_error": "In our tests on 21 metals, its reflectance near 633 nm missed the measured one by 4 percentage points in the median, but by 19 to 28 in copper, TiN and AuAl₂, and in an earlier test by 38 in VN."}, "notes": ["The spectrum is that of independent particles, without local fields or spin–orbit coupling. The free electrons' damping isn't calculated, but taken as 0.1 eV. The transitions between bands are smeared by 0.1 eV, and their lifetimes, which would smooth peaks and dips, are left out.", "A reflectance is a flat surface's at normal incidence, and the colour is that of its mirror reflection in daylight. They and ε are means over polarisations. The film is free-standing and has that mean ε, and the sunlight is AM1.5G. The sphere is far smaller than the wavelength, and a value for a range is a mean over photon energy. The dip is the lowest clear local minimum from 390 to 750 nm, and its place is only rough.", "The lowest plasmon is taken as the first energy at which ε₁ rises through zero with an ε₂ under 2, or under 5 if that zero is sharp. The strongest peak of energy loss can lie far higher. Over 8 eV ε₁ often grazes zero, so the plasmon can be many eV wide, and another zero could have counted. Its energy hasn't been tested against measurement."], "values": {"unscreened_plasma_energy_of_free_electrons_eV": 1.63, "lowest_plasmon_eV": 18.99, "interband_onset_eV": null, "reflectance_percent": {"450 nm": 9, "550 nm": 21, "633 nm": 19, "650 nm": 23}, "permittivity_at_633_nm": {"ε1": 1.1, "ε2": 3.2}, "dip_in_reflectance": {"wavelength_nm": 480, "reflectance_percent": 6}, "interband_ε2": {"0.5 eV": 36, "0.75 eV": 19, "1 eV": 7.7, "1.25 eV": 3.6, "1.5 eV": 5.2, "2 eV": 3.4, "3 eV": 1.0, "5 eV": 2.2}, "colour_CIELAB": {"L*": 50, "a*": 5, "b*": 23, "C*": 23}, "sunlight_absorbed_by_an_opaque_piece_percent": 65, "daylight_through_a_10_nm_film_percent": 74, "absorption_of_a_small_sphere_in_water_um2_per_um3": {"400 to 700 nm": 16, "700 to 1350 nm": 20}, "mean_interband_ε2_from_800_to_2500_nm": 12}, "structure": {"cell": {"a": 9.391}, "sites": [["Ba", "8c", 0.1543, 0.1543, 0.1543], ["Re", "12e", 0.362, 0.5, 0], ["O", "2a", 0, 0, 0], ["O", "12d", 0.3396, 0, 0], ["O", "24f", 0.0064, 0.3645, 0.7041]], "relaxed_in": "r²SCAN", "starting_structure": "a guess, made by putting other elements into another crystal's structure, and relaxing or resizing it with learned potentials"}, "ground_state": {"method": "r²SCAN", "program": "dft", "energy_above_hull_meV_per_atom": 9, "magnetic_order": "none"}, "notes_on_the_results": {"notes": ["The mean ε₁ first rises through zero at 1.38 eV, but with an ε₂ of 4.0 that is too damped to count as a plasmon. With such a loss a zero counts only if its width is under a fifth of its energy, and this one's width is 0.49 eV. The lowest zero that is sharp, or has little loss, is the plasmon at 18.99 eV.", "Up to 8 eV, the mean ε₂ of the transitions between bands has local peaks of 6.1 at 1.6 eV, 6.6 at 3.9 eV and 6.5 at 7.8 eV. It is already over 1 at 0.3 eV, the lowest energy that is looked at, so no onset is given. But it falls under 1 higher up. Counting only energies below 5 eV, it stays there longest from 2.58 eV, and that stretch ends at 3.00 eV. A clear window, in which it stays under 1 just above the plasmon, is looked for only where the plasmon lies under 5 eV.", "Between 0.5 and 5 eV, a small sphere of it in water absorbs with its most prominent peak at 4.56 eV, where its cross-section for each volume is 58 μm² per μm³ and ε is 0.64 + 3.7i. The sphere's plasmon needs ε₁ near −3.5 and a small ε₂."]}, "run_times": {"this_property": ["r²SCAN single point with independent-particle optics (29 atoms, 6×6×6 k-mesh, 301 bands, k·p interpolation between the k-points): 58 s on 16 vCPUs (AMD EPYC)."]}}